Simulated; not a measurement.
{"material": "amorphous SiO₂/largely crystalline HfO₂ with an oxide layer of 75% P and 25% Nd", "family": "dipole layers between amorphous silica and largely crystalline hafnia", "design": {"dopant": "P", "codopant": "Nd", "share": 25}, "added_cations_1e14_per_cm2": {"Nd": 1.81, "P": 5.44}, "method": "Learned potentials made this structure. NEP89 quenched the two films, and PET-MAD relaxed them, and then, with every mass set to 25 u, melted the middle of the stack at 5000 K, held it at 3200 K for 4.5 ps, cooled it to 1400 K in 9 ps and then to 100 K, and relaxed it. r²SCAN in our DFT code at 500 eV (PAW, Γ point, dipole correction) then relaxed it for up to 12 steps, towards 0.12 eV/Å. Atoms tagged 0 stayed where the potentials put them, and those tagged 2 moved as one body. The undoped stacks' and crystalline oxides' values were calculated beforehand in our DFT code, with the same PAW files. A threshold shift is the vacuum step of a blank, which is the same stack with a layer of HfO₂, less this stack's. The learned potential is poor for open 4f shells, so it melted La in place of Nd, and only the DFT relaxation tells the two apart. There Nd is trivalent, with its 4f electrons held in the core, so their levels are left out of the gap. In trials with P alone, no chain of bonds joined the silica to the hafnia in 3 of 16 cells. The shift of such a cell is that of two separate faces with the oxide between them, and not of a bonded gate stack.", "check_against_measurements": "This method missed its check: for six elements, differences between mean shifts were 0.32 V off, where 0.25 was allowed and predicting no change gives 0.44. That supports a large change's direction, and not its size. The other quantities are unchecked. No measured shift was compared for Nd. No measured shift was compared for P.", "limits": "There is no silicon channel, gate metal or fixed charge, and the layer was put at the interface by hand. The potentials have no explicit long-range electrostatics. PET-MAD's energies favour large dipoles more than r²SCAN's do, so it probably exaggerates differences between layers. The slab's free faces can set its gap. The melt's height is fixed by an assumed volume for each oxide, which the added thickness mostly repeats.", "note": "This is one small glass. Its step scatters from glass to glass by 0.6 to 1.2 V, depending on the layer, so only the mean of many is a prediction. A state's shares are as our DFT code divides it among the atoms, and another division would give other shares.", "caution": "Some of these results are doubtful; see the notes after them.", "zero_of_the_shifts": "The blank only adds HfO₂ to HfO₂, which should shift nothing, yet its vacuum step lies 0.26 ± 0.05 V from that of the stack with no layer, for an unknown cause. So the zero of these shifts is unsure by about that much, and those from the blank were mostly more negative than the measured ones.", "threshold_shift_of_all_cells_V": {"mean": -0.706, "standard_error": 0.099, "cells": 126, "mean_from_the_stack_with_no_layer": -0.432}, "r2SCAN": {"vacuum_step_hafnia_less_silica_eV": 0.054, "slab_gap_eV": 3.829, "highest_filled_state_shares": {"Si": 0.0, "O": 0.93, "Hf": 0.07, "Nd": 0.0, "P": 0.0}, "lowest_empty_state_shares": {"Si": 0.28, "O": 0.68, "Hf": 0.02, "Nd": 0.01, "P": 0.01}, "threshold_shift_V": -1.681, "largest_force_left_eV_per_angstrom": 1.224, "dopants": {"Nd": {"effective_coordination_number": 5.65, "oxygen_bond_angstrom": 2.386, "share_of_its_oxygens_on_Si": 0.3, "share_of_its_oxygens_on_Hf": 0.6}, "P": {"effective_coordination_number": 3.91, "oxygen_bond_angstrom": 1.532, "share_of_its_oxygens_on_Si": 0.38, "share_of_its_oxygens_on_Hf": 0.5}}, "Si_O_Si_bridges": 41, "oxygens_on_one_Si": 14, "O_O_bonds": 0}, "structure_from_the_learned_potentials": {"cell_angstrom": [10.5, 10.5, 30.0], "elements": "Si Si O O Si O O Si O Si Si Si O O O O Si Si O O O O Si O O O O O Si O Si O O O O O Si O Si O Si O O O O O O O O O Si O Si Si Si Si O Si O O O O O Si Si O O O O O O Si O O O O O O Hf O O O O O Hf O O Hf O Hf O O Hf O O O Hf Hf O Hf Hf O O Hf O O O O Hf Hf O Hf Hf Hf O O O O Hf O O O O O O O Hf O Hf Hf O O Hf O O O O Hf Hf Hf O Hf O O Nd O O O Nd P O P O O O O O O O O O P O P O O O P P O", "tags": "10011110111001011101001010100101101010011100011111101000111000010011101011221221211222222111112112122221121222212121111222111111212221212121112211111111111111111111111111", "positions_angstrom": [[7.818, 2.141, 17.535], [10.06, 7.42, 6.304], [2.42, 7.739, 7.443], [3.563, 8.121, 9.823], [0.822, 2.277, 13.276], [0.709, 3.494, 9.445], [5.781, 3.26, 11.963], [6.4, 3.985, 6.851], [5.444, 9.754, 10.2], [1.044, 5.077, 13.232], [6.304, 1.806, 12.397], [7.18, 6.887, 5.998], [9.618, 8.591, 7.356], [4.948, 1.112, 13.005], [2.889, 2.609, 8.367], [0.839, 8.773, 9.464], [10.457, 3.742, 10.829], [7.924, 4.853, 9.498], [6.654, 5.325, 5.908], [9.302, 8.493, 11.154], [2.307, 5.9, 5.647], [6.117, 7.909, 5.268], [5.303, 4.481, 11.062], [0.992, 3.598, 6.841], [4.105, 4.169, 10.051], [8.722, 7.001, 5.439], [9.415, 7.274, 14.561], [6.251, 1.048, 8.415], [8.091, 9.01, 7.721], [4.931, 5.764, 12.019], [3.432, 8.661, 8.293], [2.025, 1.177, 13.311], [0.728, 0.231, 10.638], [0.709, 1.144, 8.288], [0.073, 2.498, 11.862], [4.889, 4.062, 7.42], [8.409, 7.175, 11.168], [2.571, 5.163, 8.121], [4.986, 8.916, 5.893], [0.974, 8.806, 12.452], [1.295, 10.349, 9.106], [8.896, 3.88, 10.353], [0.806, 8.001, 5.4], [0.138, 6.085, 7.065], [6.625, 2.439, 6.27], [6.52, 5.03, 10.229], [6.95, 1.073, 11.074], [7.523, 1.97, 13.521], [1.642, 3.618, 13.657], [8.558, 6.359, 9.764], [4.208, 9.086, 10.932], [2.778, 10.134, 8.286], [0.339, 9.147, 11.039], [1.266, 2.675, 8.176], [3.678, 4.028, 8.487], [6.469, 0.862, 6.79], [6.79, 7.5, 11.478], [3.448, 0.432, 13.047], [7.191, 9.048, 18.425], [7.447, 4.266, 8.05], [7.717, 10.283, 6.734], [4.834, 8.659, 7.499], [3.55, 8.438, 5.206], [6.664, 0.172, 9.729], [1.484, 5.181, 6.896], [7.299, 7.582, 7.484], [0.653, 5.001, 11.617], [7.826, 9.637, 9.213], [10.012, 1.966, 14.27], [5.354, 0.035, 5.865], [3.3, 10.232, 11.593], [2.321, 7.546, 5.828], [6.026, 4.421, 17.312], [0.222, 7.75, 21.215], [3.661, 4.338, 24.743], [6.106, 7.832, 24.791], [10.45, 7.086, 18.938], [6.426, 6.08, 22.978], [7.543, 0.832, 23.258], [0.943, 4.175, 17.597], [3.705, 6.077, 22.782], [4.818, 9.357, 19.195], [7.666, 7.673, 21.224], [8.96, 9.58, 22.782], [7.544, 4.331, 23.265], [8.914, 7.832, 24.739], [3.66, 0.833, 24.734], [2.295, 7.829, 23.26], [6.102, 0.828, 24.783], [8.948, 2.763, 20.596], [4.044, 1.185, 15.815], [1.465, 1.922, 16.663], [1.144, 4.276, 19.633], [8.047, 3.31, 18.657], [8.908, 0.834, 24.735], [10.118, 8.844, 16.745], [9.047, 6.429, 20.762], [10.208, 6.08, 24.368], [2.488, 0.882, 21.106], [2.295, 4.331, 23.265], [4.96, 9.578, 24.362], [6.425, 2.582, 22.976], [1.18, 9.581, 22.98], [3.757, 2.496, 20.674], [1.784, 6.345, 13.782], [6.105, 4.327, 24.794], [7.631, 4.433, 21.027], [8.954, 2.585, 22.782], [4.957, 6.079, 24.37], [2.292, 0.832, 23.263], [3.704, 2.588, 22.784], [6.611, 4.88, 19.232], [7.546, 7.83, 23.264], [6.612, 0.255, 19.335], [1.176, 6.08, 22.973], [9.679, 9.271, 19.436], [3.112, 7.796, 21.157], [2.652, 2.789, 18.779], [4.979, 2.936, 16.35], [8.912, 4.338, 24.74], [3.708, 9.578, 22.778], [1.175, 2.581, 22.973], [7.716, 1.092, 20.808], [5.306, 6.524, 19.303], [2.363, 5.838, 19.3], [8.54, 0.848, 18.114], [8.732, 7.918, 17.795], [4.544, 6.753, 16.47], [10.207, 9.58, 24.369], [5.999, 5.774, 15.604], [0.856, 7.828, 24.79], [0.851, 0.832, 24.792], [4.957, 2.581, 24.369], [2.514, 4.17, 21.175], [0.855, 4.328, 24.79], [3.199, 3.769, 16.56], [3.664, 7.831, 24.733], [3.47, 9.664, 20.623], [10.206, 2.581, 24.367], [3.771, 5.954, 20.566], [6.225, 1.684, 17.712], [5.458, 7.951, 17.75], [6.431, 9.579, 22.971], [8.954, 6.082, 22.782], [0.364, 0.28, 17.923], [8.503, 0.083, 14.954], [0.112, 2.321, 19.681], [1.634, 9.149, 19.498], [1.03, 8.326, 14.672], [8.95, 5.976, 13.977], [10.07, 4.912, 13.981], [0.352, 8.333, 19.822], [3.527, 9.82, 14.27], [4.589, 8.179, 12.225], [7.115, 7.16, 16.731], [4.909, 9.454, 16.399], [2.389, 9.783, 16.436], [8.118, 6.188, 18.94], [5.987, 7.033, 13.882], [8.147, 2.434, 15.92], [5.371, 3.976, 14.837], [2.035, 3.145, 17.32], [4.958, 4.103, 20.247], [8.548, 1.512, 14.652], [10.104, 4.607, 20.757], [8.663, 6.167, 12.431], [7.809, 5.306, 14.668], [5.638, 7.078, 12.447], [3.721, 10.188, 15.834], [4.999, 0.978, 20.411]]}, "structure_after_r2SCAN": {"cell_angstrom": [10.5, 10.5, 30.0], "elements": "Si Si O O Si O O Si O Si Si Si O O O O Si Si O O O O Si O O O O O Si O Si O O O O O Si O Si O Si O O O O O O O O O Si O Si Si Si Si O Si O O O O O Si Si O O O O O O Si O O O O O O Hf O O O O O Hf O O Hf O Hf O O Hf O O O Hf Hf O Hf Hf O O Hf O O O O Hf Hf O Hf Hf Hf O O O O Hf O O O O O O O Hf O Hf Hf O O Hf O O O O Hf Hf Hf O Hf O O Nd O O O Nd P O P O O O O O O O O O P O P O O O P P O", "tags": "10011110111001011101001010100101101010011100011111101000111000010011101011221221211222222111112112122221121222212121111222111111212221212121112211111111111111111111111111", "positions_angstrom": [[7.884, 1.874, 17.263], [10.06, 7.42, 6.304], [2.42, 7.739, 7.443], [3.573, 8.049, 9.783], [0.881, 2.173, 13.153], [0.677, 3.539, 9.384], [5.712, 3.154, 11.833], [6.4, 3.985, 6.851], [5.49, 9.644, 10.109], [1.051, 4.986, 13.182], [6.309, 1.751, 12.325], [7.18, 6.887, 5.998], [9.618, 8.591, 7.356], [5.007, 0.971, 12.948], [2.889, 2.609, 8.367], [0.858, 8.771, 9.439], [10.446, 3.717, 10.789], [7.928, 4.832, 9.512], [6.654, 5.325, 5.908], [9.299, 8.534, 11.078], [2.307, 5.9, 5.647], [6.117, 7.909, 5.268], [5.297, 4.456, 11.038], [0.992, 3.598, 6.841], [4.076, 4.208, 10.04], [8.722, 7.001, 5.439], [9.42, 6.921, 14.932], [6.251, 1.048, 8.415], [8.091, 9.01, 7.721], [4.975, 5.71, 12.041], [3.432, 8.661, 8.293], [2.115, 1.124, 13.166], [0.746, 0.217, 10.629], [0.709, 1.144, 8.288], [0.126, 2.442, 11.75], [4.889, 4.062, 7.42], [8.489, 7.17, 11.209], [2.571, 5.163, 8.121], [4.986, 8.916, 5.893], [0.968, 8.769, 12.418], [1.305, 10.35, 9.102], [8.871, 3.826, 10.353], [0.806, 8.001, 5.4], [0.138, 6.085, 7.065], [6.625, 2.439, 6.27], [6.512, 5.017, 10.21], [6.96, 1.012, 11.017], [7.592, 1.998, 13.324], [1.673, 3.527, 13.548], [8.614, 6.303, 9.829], [4.254, 9.009, 10.867], [2.778, 10.134, 8.286], [0.348, 9.133, 11.016], [1.266, 2.675, 8.176], [3.678, 4.028, 8.487], [6.469, 0.862, 6.79], [6.858, 7.405, 11.47], [3.49, 0.325, 12.932], [7.307, 8.794, 17.901], [7.447, 4.266, 8.05], [7.717, 10.283, 6.734], [4.834, 8.659, 7.499], [3.55, 8.438, 5.206], [6.673, 0.131, 9.697], [1.484, 5.181, 6.896], [7.299, 7.582, 7.484], [0.63, 4.971, 11.573], [7.866, 9.64, 9.196], [10.076, 1.719, 14.076], [5.354, 0.035, 5.865], [3.339, 10.18, 11.453], [2.321, 7.546, 5.828], [6.011, 4.147, 17.054], [0.36, 7.37, 20.678], [3.716, 4.062, 24.344], [6.162, 7.556, 24.391], [10.625, 6.848, 18.296], [6.482, 5.804, 22.579], [7.598, 0.556, 22.859], [0.946, 3.873, 17.197], [3.761, 5.801, 22.383], [4.984, 9.054, 18.912], [7.701, 7.415, 20.824], [9.015, 9.304, 22.382], [7.599, 4.055, 22.865], [8.969, 7.557, 24.34], [3.715, 0.557, 24.334], [2.35, 7.553, 22.861], [6.157, 0.552, 24.384], [9.002, 2.5, 20.239], [4.045, 0.89, 15.689], [1.419, 1.611, 16.286], [1.199, 4.032, 19.225], [8.094, 3.075, 18.338], [8.963, 0.558, 24.336], [10.156, 8.914, 16.387], [9.104, 6.207, 20.367], [10.263, 5.804, 23.968], [2.55, 0.603, 20.694], [2.35, 4.056, 22.865], [5.015, 9.302, 23.963], [6.48, 2.306, 22.577], [1.235, 9.305, 22.581], [3.826, 2.219, 20.29], [1.762, 6.255, 13.743], [6.161, 4.051, 24.395], [7.689, 4.162, 20.669], [9.009, 2.31, 22.383], [5.012, 5.803, 23.971], [2.347, 0.556, 22.863], [3.76, 2.312, 22.384], [6.687, 4.656, 18.916], [7.602, 7.554, 22.864], [6.73, -0.076, 19.012], [1.231, 5.804, 22.574], [9.727, 8.914, 19.039], [3.153, 7.521, 20.74], [2.695, 2.489, 18.343], [4.982, 2.639, 16.152], [8.967, 4.062, 24.341], [3.763, 9.302, 22.378], [1.23, 2.305, 22.574], [7.786, 0.808, 20.486], [5.38, 6.269, 18.999], [2.437, 5.556, 18.881], [8.638, 0.618, 17.878], [8.841, 7.641, 17.222], [4.519, 6.462, 16.237], [10.262, 9.304, 23.97], [5.925, 5.46, 15.368], [0.912, 7.552, 24.391], [0.906, 0.556, 24.392], [5.012, 2.305, 23.97], [2.552, 3.886, 20.764], [0.91, 4.052, 24.391], [3.168, 3.464, 16.113], [3.719, 7.555, 24.333], [3.541, 9.381, 20.246], [10.261, 2.305, 23.968], [3.812, 5.668, 20.184], [6.309, 1.383, 17.406], [5.544, 7.664, 17.452], [6.486, 9.303, 22.571], [9.009, 5.806, 22.382], [0.44, 0.116, 17.802], [8.371, -0.108, 14.499], [0.176, 2.042, 19.334], [1.696, 8.904, 19.068], [1.033, 8.216, 14.617], [8.986, 5.81, 14.027], [10.079, 4.736, 13.916], [0.446, 8.001, 19.301], [3.487, 9.63, 14.069], [4.65, 8.13, 12.164], [7.1, 6.779, 16.417], [4.97, 9.143, 16.09], [2.452, 9.464, 16.276], [8.208, 5.962, 18.56], [6.046, 7.011, 13.855], [8.268, 2.197, 15.694], [5.439, 3.59, 14.602], [2.027, 2.838, 16.901], [5.011, 3.833, 19.875], [8.581, 1.34, 14.386], [10.143, 4.358, 20.313], [8.893, 6.391, 12.572], [7.747, 5.081, 14.366], [5.689, 7.036, 12.428], [3.756, 9.896, 15.635], [5.074, 0.733, 19.986]]}, "notes_on_the_results": {"known_limit": "Where our DFT code holds a lanthanide's 4f shell in the core, it uses pslibrary's PAW files with an added f projector. That projector was set by agreement with VASP, so a repeat in VASP isn't wholly independent. "}, "run_times": ["melt and quench of 2 cells with the learned potential PET-MAD, 64 runs (170 atoms): 2,519 to 5,143 s each on 4 vCPUs (AMD EPYC, Intel Xeon).", "r²SCAN relaxation in our DFT code, 127 runs (170 atoms): 147 to 1,183 s each on 16 vCPUs (AMD EPYC, Intel Xeon).", "HSE06 single point in our DFT code, 4 runs (170 atoms): 701 to 963 s each on 16 vCPUs (Intel Xeon).", "r²SCAN relaxation in our DFT code (170 atoms): 905 s on 16 vCPUs (Intel Xeon)."]}